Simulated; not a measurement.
{"formula": "CaIrO3", "space_group": "Cmcm", "property": "the elastic constants, and the bulk, shear and Young's moduli", "method": {"name": "small strains, starting from the crystal as relaxed in r²SCAN+D3", "program": "our DFT code", "run_in": "r²SCAN+D3", "as_run": ["Our DFT code strained the relaxed crystal, in r²SCAN+D3."], "in_general": "The cell is strained slightly along each independent direction, its atoms are relaxed, and the elastic constants are read from the stresses, in the ground state's own method and magnetic order. The moduli are Hill's means for a dense polycrystal at 0 K. They say how a perfect crystal gives at first, and nothing of when it yields or breaks. Our DFT code, VASP or ABINIT gives the forces and stresses, and our own scripts fit the constants to them. Outside our DFT code they also relax the atoms, and they correct VASP's stress for its cutoff.", "caveats": ["The ground state's runs didn't search the filling of the open d or f shell, so a state of lower energy, perhaps with a gap, may have been missed."]}, "notes": ["Our DFT code strained the relaxed crystal, in r²SCAN+D3."], "values": {"bulk_modulus_in_GPa": 185, "shear_modulus_in_GPa": 85, "Young's_modulus_in_GPa": 220}, "structure": {"cell": {"a": 3.162, "b": 9.728, "c": 7.269}, "sites": [["Ca", "4c", 0, 0.248, 0.25], ["Ir", "4a", 0, 0, 0], ["O", "4c", 0, 0.9215, 0.25], ["O", "8f", 0, 0.374, 0.5508]], "relaxed_in": "r²SCAN+D3", "starting_structure": "a measured one from the Crystallography Open Database"}, "notes_on_the_results": {"notes": ["Elastic constants in GPa (atoms relaxed under strains of about 2%, x along a and y in the plane of a and b): C₁₁ = 425, C₁₂ = 106, C₁₃ = 81.2, C₂₂ = 243, C₂₃ = 138, C₃₃ = 371, C₄₄ = 71.0, C₅₅ = 57.2, C₆₆ = 84.5.", "A polycrystal, by Hill's mean: bulk modulus 185 GPa, shear modulus 84.6 GPa, Young's modulus 220 GPa, Poisson's ratio 0.30."]}, "run_times": {"this_calculation": ["Our DFT code, r²SCAN+D3 relaxation in a fixed cell for the elastic constants, 7 runs (20 atoms, 1,296 k-points, spin-polarised): from 5.9 min to 12 min (both of those: 5 steps) on 16 vCPUs, summing to 57 min."]}}